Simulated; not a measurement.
{"formula": "ScZrTa2C4", "space_group": "I4/mmm", "property": "plasma frequency and Fermi velocity", "method": {"name": "r²SCAN", "program": "The DFT code and BoltzTraP2 26.3.1", "known_error": "In our tests on 28 metals, its plasma frequencies missed the measured ones by 13% in the median and were mostly too high, most of all in the magnets Fe and FeSn, at 1.7 and 2.6 times the measured."}, "notes": ["BoltzTraP2 interpolated the bands from 520 irreducible k-points. The sums over the Fermi surface are at 300 K, without spin–orbit coupling. The plasma frequency is Drude's, unscreened. All electrons are taken to have one mean free path λ, which isn't calculated. Correlations that make electrons heavier are left out."], "structure": {"cell": {"a": 4.558, "c": 9.056}, "sites": [["Sc", "2a", 0, 0, 0], ["Zr", "2b", 0, 0, 0.5], ["Ta", "4d", 0, 0.5, 0.25], ["C", "4c", 0, 0.5, 0], ["C", "4e", 0, 0, 0.2494]], "relaxed_in": "r²SCAN", "starting_structure": "a calculated one from the Alexandria database"}, "values": {"plasma_frequency_eV": 5.08, "rms_fermi_velocity_1e5_m_per_s": 7.91, "resistivity_times_mean_free_path_1e-16_ohm_m2": 15.1, "lowest_plasma_frequency_eV": 5.01, "highest_plasma_frequency_eV": 5.23, "resistivity_times_mean_free_path_along_best_axis_1e-16_ohm_m2": 14.2, "resistivity_times_mean_free_path_along_worst_axis_1e-16_ohm_m2": 15.7}, "ground_state": {"method": "r²SCAN", "program": "dft", "energy_above_hull_meV_per_atom": 39, "magnetic_order": "none"}, "notes_on_the_results": {"notes": ["The plasma frequency is 5.01 eV in the ab plane and 5.23 along c, with a root mean square of 5.08. On their own k-mesh, these sums have 0.19 states per eV and atom at the Fermi level.", "The resistivity times λ is 15.7 × 10⁻¹⁶ Ω m² in the ab plane and 14.2 along c, with a harmonic mean of 15.1."]}, "run_times": {"this_property": ["r²SCAN single point with band energies, 2 runs (8 atoms, 432 k-points): 13 s (bands at 84 k-points) and 16 s (bands at 183 k-points) on 4 vCPUs (AMD EPYC).", "r²SCAN single point with band energies, 3 runs (8 atoms, 432 k-points): from 8 s to 9 s (both of those: bands at 320 k-points) on 16 vCPUs (AMD EPYC), summing to 25 s.", "BoltzTraP2, band interpolation and Boltzmann transport, 3 runs (8 atoms, 6 bands): from 13 s (84 irreducible k-points) to 14 s (520 irreducible k-points) on 4 vCPUs (AMD EPYC), summing to 40 s.", "Together these used 11 vCPU-minutes."]}}